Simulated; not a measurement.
{"formula": "NaLa2(CO3)3F", "space_group": "P-6m2", "property": "dielectric response", "method": {"name": "r²SCAN perturbation theory, at 0 K", "program": "dft", "known_error": "In our tests against measurements, in r²SCAN, electronic permittivities of main-group and closed-shell compounds were typically 4% too high (65 crystals), and static ones under 20 were 4% off (85, mostly measured at room temperature)."}, "notes": ["The indices and the reflectance, at normal incidence, hold well below the gap and above the vibrations, and the polarisability is by Clausius and Mossotti's relation. A single permittivity is a mean over directions, and the single index and the reflectance follow from the mean electronic permittivity. The principal indices are listed lowest first, and the birefringence is their spread.", "Tensors have x along a and y in the plane of a and b, and a Born tensor is that of the atom at its site's listed position, with a row for each direction of the field. An element's sites are numbered in the structure's order.", "The listed frequencies are harmonic, at Γ and transverse, with each degenerate set given once. Stability away from Γ wasn't calculated.", "The static permittivity is for a cell that keeps its shape, so it leaves out any part from a piezoelectric strain.", "The remaining notes are on the crystal's structure and ground state.", "The gap in r²SCAN is typically 20 to 30% too narrow, by our tests."], "structure": {"cell": {"a": 5.099, "c": 8.657}, "sites": [["Na", "1a", 0, 0, 0], ["La", "2h", "1/3", "2/3", 0.2749], ["C", "1b", 0, 0, 0.5], ["C", "2i", "2/3", "1/3", 0.1938], ["O", "3k", 0.1456, 0.8544, 0.5], ["O", "6n", 0.8119, 0.1881, 0.1964], ["F", "1c", "1/3", "2/3", 0]], "relaxed_in": "r²SCAN", "starting_structure": "a calculated one from the Open Quantum Materials Database"}, "values": {"static_permittivity": 9.87, "electronic_permittivity": 2.98, "ionic_permittivity": 6.89, "refractive_index": 1.73, "principal_refractive_indices": [1.602, 1.784, 1.784], "birefringence": 0.182, "reflectance_below_the_gap": 0.071, "electronic_polarisability_Å3_per_formula_unit": 18.5, "static_permittivity_tensor": [[11.1, 0, 0], [0, 11.1, 0], [0, 0, 7.51]], "electronic_permittivity_tensor": [[3.18, 0, 0], [0, 3.18, 0], [0, 0, 2.57]], "born_charges_e": [{"site": "Na", "mean": 1.21, "tensor": [[1.19, 0, 0], [0, 1.19, 0], [0, 0, 1.25]]}, {"site": "La", "mean": 4.2, "tensor": [[4.23, 0, 0], [0, 4.23, 0], [0, 0, 4.12]]}, {"site": "C1", "mean": 2.76, "tensor": [[4.04, 0, 0], [0, 4.04, 0], [0, 0, 0.19]]}, {"site": "C2", "mean": 2.0, "tensor": [[2.82, 0, 0], [0, 2.82, 0], [0, 0, 0.35]]}, {"site": "O1", "mean": -1.88, "tensor": [[-2.79, 1.0, 0], [1.0, -1.64, 0], [0, 0, -1.21]]}, {"site": "O2", "mean": -1.55, "tensor": [[-2.07, 0.16, -0.09], [0.16, -1.88, 0.05], [0.01, -0.01, -0.68]]}, {"site": "F", "mean": -1.44, "tensor": [[-0.84, 0, 0], [0, -0.84, 0], [0, 0, -2.66]]}], "infrared_active_frequencies_cm-1": [135, 140, 171, 176, 208, 227, 232, 279, 389, 666, 714, 845, 873, 1097, 1381, 1488], "permittivity_that_each_adds": [0.94, 0.01, 0.86, 2.79, 0.57, 0.48, 0.5, 0.16, 0.13, 0.0, 0.04, 0.01, 0.01, 0.0, 0.26, 0.12], "other_optical_frequencies_cm-1": [67, 75, 164, 177, 195, 211, 213, 257, 263, 712, 860, 1097, 1113, 1472], "highest_polar_longitudinal_frequency_cm-1": 1568}, "ground_state": {"method": "r²SCAN", "program": "dft", "energy_above_hull_meV_per_atom": 0, "magnetic_order": "none"}, "notes_on_the_results": {"notes": ["Of the 6.89 that the ions add to the mean permittivity, 2.79 comes from the vibration at 176 cm⁻¹ (kinetic energy 40% La, 34% O and 11% Na), 0.94 from that at 135 cm⁻¹ (51% F and 47% Na) and 0.86 from that at 171 cm⁻¹ (44% O, 38% La and 12% C). The polar vibrations' mean frequency, weighted by what each adds and taken over inverse squares, is 183 cm⁻¹.", "The lowest optical vibration's kinetic energy is 100% O, and the highest one's 73% C and 27% O."]}, "run_times": {"this_property": ["r²SCAN DFPT Γ-point phonons, permittivity and Born charges with their ground state (16 atoms, 75 k-points): 3.8 min on 16 vCPUs (Intel Xeon)."]}}